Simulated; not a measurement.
{"material": "Pbcn Mo₂C(101) on P6₃/mmc Tl(0001)", "family": "joints between two conductors", "design": {"substrate": "Tl", "film": "Mo2C", "fit": 1}, "method": "One abrupt interface between two stoichiometric slabs in vacuum, at 0 K, with the film strained to the substrate. Indices are on the axes of each space group's standard setting. Each crystal was relaxed beforehand in r²SCAN+rVV10 in VASP. The learned potential PET-MAD ranked its faces and endings, and with D3 chose the arrangement, and but for magnetic metals and some other magnets set the film's thinning and inner displacements and each slab's far face, which DFT holds as they are. r²SCAN+rVV10 in our DFT code (PAW, 480 eV, dipole correction) relaxed up to 6 Å on each side of the interface, and the same atoms of each slab alone, for up to three pairs of endings. The values are those of the pair with the highest work of separation less the cost of its two cuts, which is the potential's less what the bare slabs gain in DFT.", "check_against_measurements": {"summary": "The works were compared with published values for 30 pairs. The 6 pairs of solid elements, whose values rest on estimated surface energies, were 0.27 J/m² off (root mean square), but the 24 of a metal on a carbide, nitride or boride, mostly measured as liquid drops and then raised by 28% (the median by which the solid metals' calculated surface energies exceed their liquids' measured surface tensions), were 1.3 J/m² too high on average, and their differences hardly beat predicting none (1.15 against 1.26 J/m²). The work functions of 41 faces, nearly all of elements, were 0.31 eV off, and 0.11 eV too low on average. Works between other compounds, and the distance, are unchecked. About a fifth of the library was added after this comparison: most of its magnets, ordered alloys and semimetals, every crystal of over 24 atoms, and those with Pr, Nd or a noble gas.", "properties": {"work of separation": {"bar": "missed, with an error in a change of 1.18 J/m², against a bar of 0.45 and 1.44 for predicting no change", "least_change_taken_as_resolved": "1.45 J/m²"}, "contact potential": {"bar": "missed, with an error in a change of 0.41 eV, against a bar of 0.30 and 0.82 for predicting no change", "least_change_taken_as_resolved": "0.45 eV"}}}, "warnings": ["Nothing tests how far the two crystals would react in time, or whether this interface could be grown. Other faces, endings or oxygen contents can give very different values."], "substrate": {"formula": "Tl", "space_group": "P6_3/mmc", "lattice_lengths_A": [3.499, 3.499, 5.533], "face": "(0001)", "cells_in_the_ending": 1, "outer_planes_before_relaxing": "Tl, Tl at 2.8 Å", "bare_work_function_eV": 3.65}, "film": {"formula": "Mo2C", "space_group": "Pbcn", "lattice_lengths_A": [4.721, 6.046, 5.207], "face": "(101)", "cells_in_the_ending": 1, "outer_planes_before_relaxing": "Mo, Mo₂C₂ at 1.3 Å, Mo₂ at 1.7 Å, Mo₂C₂ at 3.1 Å (the cut goes through a plane of Mo₂C₂, and leaves it partly filled, with Mo)", "on_the_relaxed_bare_face": "each element's outermost atom lies at a depth of 0.0 Å for Mo and 0.7 Å for C", "note": "The lattice lengths are the unstrained crystal's, and the bare levels the strained film's.", "bare_work_function_eV": 4.05}, "fit": "1 cell of Mo₂C(101) on 4 of Tl(0001), with [010] along [1-100], in 42.4 Å² and 62 atoms; the film is strained by +0.2% and −0.4% in the plane and +0.2% along its normal", "values": {"work_of_separation_J_per_m2": 2.19, "shortest_distance_across_A": 2.66, "contact_potential_eV": 0.4}, "standard_errors": {"work_of_separation_J_per_m2": 0.12, "contact_potential_eV": 0.16, "shortest_distance_across_A": 0.01}, "definitions": {"work_of_separation_J_per_m2": "The energy to part the interface into two relaxed slabs, with the film still strained.", "shortest_distance_across_A": "The shortest distance between an atom of the substrate and one of the film.", "contact_potential_eV": "The film's work function less the substrate's, on the bare faces that join.", "standard_errors": "Rough allowances for tied endings, a field in a slab, charge in r²SCAN's bands or a semimetal's gap on the k-mesh. They aren't statistical, and leave out the method's own error."}, "search": ["the learned potential PET-MAD, with D3's dispersion, relaxed 48 placings of 3 pairs of endings, and has a work of separation of 2.08 J/m² for this one", "Tl ends, before relaxing and in one cell of its face, in Tl, Tl at 2.8 Å", "Mo₂C ends, before relaxing and in one cell of its face, in Mo, Mo₂C₂ at 1.3 Å, Mo₂ at 1.7 Å, Mo₂C₂ at 3.1 Å (the cut goes through a plane of Mo₂C₂, and leaves it partly filled, with Mo)"], "other_endings": ["in the same DFT with Mo₂C ending in Mo₂C₂, Mo₂ at 0.6 Å, Mo₂C₂ at 1.9 Å, Mo₂ at 2.3 Å, which ranks 0.13 J/m² behind: contact potential +0.71 eV and work of separation 1.95 J/m², with a bare work function of 4.36 eV for Mo₂C and C–Tl nearest across (its joined cell's furthest atom, of Tl, moved 0.43 Å)", "in the same DFT with Mo₂C ending in MoC₂, Mo₂ at 0.5 Å, Mo₂C₂ at 1.9 Å, Mo₂ at 2.3 Å (the cut goes through a plane of Mo₂C₂, and leaves it partly filled, with MoC₂), which ranks 0.47 J/m² behind: contact potential +0.82 eV and work of separation 1.73 J/m², with a bare work function of 4.47 eV for Mo₂C and C–Tl nearest across (its joined cell's furthest atom, of Tl, moved 1.41 Å; less sure, for a rearranged joined cell)", "another pair of endings ties with the first, in this ranking or in the potential's alone, so its values could have come first"], "bonding": "shortest distance across 2.66 Å (C–Tl, the film's atom first); contacts within 1.17 times their covalent radii and 0.7 Å of both atoms' shortest: Mo–Tl 28.3 per nm² at 2.77–3.42 Å", "structure": {"cell_A": [[0.0, 6.06, 0.0], [-6.998, 0.0, 0.0], [0.0, 0.0, 38.4]], "symbols": "Tl Tl Tl Tl Tl Tl Tl Tl Tl Tl Tl Tl Tl Tl Tl Tl Tl Tl Tl Tl Mo C C Mo Mo Mo Mo C C Mo Mo Mo Mo C C Mo Mo Mo Mo C C Mo Mo Mo Mo C C Mo Mo Mo Mo C C Mo Mo Mo Mo C C Mo Mo Mo", "substrate_atoms": 20, "positions_from_the_learned_potential_A": [[-1.75, 1.01, 6.9], [-3.5, 2.02, 9.71], [-1.75, 1.01, 12.47], [-3.51, 2.02, 15.73], [-1.55, 1.56, 18.42], [-3.5, 4.04, 6.9], [-5.25, 5.05, 9.71], [-3.5, 4.04, 12.47], [-5.22, 5.11, 15.07], [-3.83, 4.7, 17.96], [-5.25, 1.01, 6.9], [-0.0, 2.02, 9.71], [-5.25, 1.01, 12.47], [-6.96, 2.0, 15.4], [-4.93, 1.67, 18.73], [-0.0, 4.04, 6.9], [-1.75, 5.05, 9.71], [0.0, 4.04, 12.47], [-1.79, 5.08, 15.25], [-6.84, 4.46, 17.74], [-1.26, 3.12, 31.33], [-2.67, 4.55, 31.5], [-6.23, 3.08, 31.28], [-4.21, 3.16, 30.94], [-3.94, 5.97, 30.81], [-6.21, 4.73, 29.88], [-6.28, 1.64, 29.75], [-0.67, 0.14, 29.68], [-4.19, 1.63, 29.59], [-2.09, 1.66, 29.37], [-2.09, 4.71, 29.37], [-4.36, 0.12, 28.13], [-4.34, 3.16, 28.11], [-5.8, 4.67, 27.86], [-2.27, 3.16, 27.87], [-0.2, 3.1, 27.6], [-0.25, 0.1, 27.53], [-2.41, 4.68, 26.4], [-2.44, 1.66, 26.37], [-3.87, 0.1, 26.11], [-0.37, 1.65, 26.1], [-5.3, 1.65, 25.84], [-5.34, 4.68, 25.81], [-0.5, 0.11, 24.66], [-0.54, 3.11, 24.61], [-1.97, 4.68, 24.39], [-5.46, 3.14, 24.37], [-3.39, 3.12, 24.08], [-3.41, 0.11, 24.04], [-5.58, 4.69, 22.92], [-5.61, 1.7, 22.85], [-0.04, 0.15, 22.61], [-3.53, 1.61, 22.56], [-1.45, 1.73, 22.31], [-1.46, 4.66, 22.38], [-3.7, 0.02, 21.17], [-3.69, 3.23, 21.23], [-5.17, 4.68, 20.79], [-1.66, 3.12, 20.79], [-6.56, 3.12, 20.73], [-6.6, 0.06, 20.62], [-1.74, 4.89, 19.79]], "relaxed_positions_A": [[-1.75, 1.01, 6.9], [-3.5, 2.02, 9.71], [-1.75, 1.01, 12.47], [-3.52, 1.95, 15.77], [-1.51, 1.55, 18.64], [-3.5, 4.04, 6.9], [-5.25, 5.05, 9.71], [-3.5, 4.04, 12.47], [-5.23, 5.01, 15.02], [-3.83, 4.92, 17.87], [-5.25, 1.01, 6.9], [-0.0, 2.02, 9.71], [-5.25, 1.01, 12.47], [-7.02, 1.9, 15.34], [-4.88, 1.75, 18.77], [-0.0, 4.04, 6.9], [-1.75, 5.05, 9.71], [0.0, 4.04, 12.47], [-1.77, 4.99, 15.2], [-6.79, 4.44, 17.68], [-1.26, 3.12, 31.3], [-2.67, 4.55, 31.46], [-6.23, 3.08, 31.25], [-4.21, 3.16, 30.91], [-3.94, 5.97, 30.78], [-6.21, 4.73, 29.85], [-6.28, 1.64, 29.72], [-0.67, 0.14, 29.65], [-4.19, 1.63, 29.56], [-2.09, 1.66, 29.34], [-2.09, 4.71, 29.34], [-4.36, 0.12, 28.1], [-4.34, 3.16, 28.07], [-5.8, 4.67, 27.82], [-2.27, 3.16, 27.83], [-0.2, 3.1, 27.56], [-0.25, 0.1, 27.5], [-2.41, 4.68, 26.37], [-2.44, 1.66, 26.33], [-3.87, 0.1, 26.07], [-0.37, 1.65, 26.07], [-5.3, 1.65, 25.8], [-5.34, 4.68, 25.78], [-0.49, 0.1, 24.62], [-0.54, 3.13, 24.6], [-1.98, 4.68, 24.34], [-5.45, 3.14, 24.33], [-3.37, 3.11, 24.02], [-3.42, 0.11, 24.0], [-5.55, 4.71, 22.87], [-5.62, 1.69, 22.84], [-0.02, 0.15, 22.56], [-3.54, 1.59, 22.51], [-1.43, 1.71, 22.28], [-1.47, 4.7, 22.32], [-3.65, 0.02, 21.08], [-3.69, 3.21, 21.2], [-5.14, 4.68, 20.73], [-1.65, 3.12, 20.77], [-6.55, 3.15, 20.7], [-6.62, 0.02, 20.56], [-1.72, 4.81, 19.67]], "largest_force_eV_per_A": 0.058}, "run_times": ["structure search with the learned potential PET-MAD and D3 (62 atoms): 166 s on 16 vCPUs (AMD EPYC).", "r²SCAN+rVV10 relaxation of a slab in our DFT code, 7 runs (20 to 62 atoms): 28 to 315 s each on 16 vCPUs (Intel Xeon).", "r²SCAN+rVV10 single point of a slab in our DFT code, 7 runs (20 to 62 atoms): 39 to 147 s each on 16 vCPUs (Intel Xeon)."]}